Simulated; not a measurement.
{"formula": "Sr4V3O10", "space_group": "Immm", "property": "band gap", "method": {"name": "HSE06, without phonons or spin–orbit coupling", "program": "dft", "known_error": "In our tests HSE06 left no gap in two magnets that are measured to have one of about 1 eV or more."}, "notes": ["The calculation keeps the crystal's symmetry, so it could miss a gap that needs orbitals or charges to order, or atoms to pair.", "The remaining notes are on the crystal's structure and ground state.", "r²SCAN+U can choose the wrong magnetic order, or give one to a crystal that really has none.", "A U can give moments to a compound with one d electron that really has none, as it does the metal SrVO₃, and VO₂, whose ions really pair.", "With a U, an order of the d orbitals can distort a crystal far more than it really does."], "caution": "The crystal's structure or ground state is in some doubt; see the notes after the results.", "values": {"band_gap_eV": 0.0, "sizes_of_the_largest_moments_within_atomic_spheres_μB": {"V": 0.79}}, "structure": {"cell": {"a": 3.845, "b": 3.898, "c": 27.655}, "sites": [["Sr", "4i", 0, 0, 0.2988], ["Sr", "4i", 0, 0, 0.4306], ["V", "2a", 0, 0, 0], ["V", "4i", 0, 0, 0.1389], ["O", "2b", 0, 0.5, 0.5], ["O", "2d", 0.5, 0, 0.5], ["O", "4i", 0, 0, 0.0718], ["O", "4i", 0, 0, 0.2078], ["O", "4j", 0.5, 0, 0.1389], ["O", "4j", 0.5, 0, 0.3609]], "relaxed_in": "r²SCAN+U (U = 1 eV on V)", "starting_structure": "a calculated one from the Materials Project"}, "ground_state": {"method": "r²SCAN+U", "program": "dft", "energy_above_hull_meV_per_atom": 10, "band_gap_eV": 0.0, "magnetic_order": "antiferromagnetic"}, "notes_on_the_results": {"notes": ["The remaining notes are on the crystal's structure and ground state.", "The crystal's structure is within 0.1 Å of space group I4/mmm.", "The crystal's relaxation began in space group I4/mmm with 17 atoms in the primitive cell, and didn't keep that symmetry.", "The crystal comes out as a metal with its U, which suits insulators: a U favours moments, and an order of charges or orbitals that would open a gap can be missed."]}, "run_times": {"this_property": ["HSE06 single point with band energies, 2 runs (34 atoms, 49 k-points, bands at 4 k-points, spin-polarised): 31 to 34 min each on 32 vCPUs.", "PBEsol+U single point, 2 runs (34 atoms, 10 k-points, spin-polarised): 49 s to 1.7 min each on 4 vCPUs (Intel Xeon).", "PBEsol+U search for the lowest filling of the orbitals (34 atoms, 10 k-points, spin-polarised, light settings): 18 min on 4 vCPUs (Intel Xeon).", "HSE06 single point with band energies, with its SCF unconverged (34 atoms, 49 k-points, bands at 4 k-points, spin-polarised): 3.6 min on 32 vCPUs (Intel Xeon).", "Together these used 38 vCPU-hours."]}}